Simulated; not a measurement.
{"formula": "SnSb11", "space_group": "P3m1", "property": "Mössbauer parameters", "of": {"nucleus": "119Sn"}, "method": {"name": "r²SCAN+rVV10", "program": "dft", "known_error": "In our tests its isomer shifts missed 27 measured ones by 0.12 mm/s on average, and its splittings were typically a quarter off, and too large for tin(II)."}, "notes": ["The parameters are for atoms at rest. Velocities are for the γ ray of 23.87 keV. The splitting has the sign of eQVzz, for the excited level's tabulated quadrupole moment Q of −132 mb (Stone, IAEA, INDC(NDS)-0833, 2021).", "The isomer shift is against CaSnO₃ or SnO₂, from the density at the nucleus by a straight line that is fitted to the measured shifts of 27 sites. How well it ranks similar crystals hasn't been tested.", "Spin–orbit coupling is left out, which can move the gradients at and beside Sn and Sb. In our tests it moved some heavy elements' by next to nothing, and Bi's in Bi₂Se₃ by over half."], "caution": "Some of these results are doubtful; see the notes after them.", "values": {"sites": {"Sn": {"isomer_shift_mm_per_s": 2.42, "quadrupole_splitting_mm_per_s": 0.04}}}, "structure": {"cell": {"a": 4.291, "c": 22.891}, "sites": [["Sn", "1a", 0, 0, 0], ["Sb", "1a", 0, 0, 0.2324], ["Sb", "1a", 0, 0, 0.5006], ["Sb", "1a", 0, 0, 0.7346], ["Sb", "1b", "1/3", "2/3", 0.064], ["Sb", "1b", "1/3", "2/3", 0.3334], ["Sb", "1b", "1/3", "2/3", 0.5678], ["Sb", "1b", "1/3", "2/3", 0.8342], ["Sb", "1c", "2/3", "1/3", 0.1648], ["Sb", "1c", "2/3", "1/3", 0.4007], ["Sb", "1c", "2/3", "1/3", 0.6673], ["Sb", "1c", "2/3", "1/3", 0.9023]], "relaxed_in": "r²SCAN+rVV10", "starting_structure": "a guess, made by putting other elements into another crystal's structure, and relaxing or resizing it with learned potentials"}, "ground_state": {"method": "r²SCAN+rVV10", "program": "dft", "energy_above_hull_meV_per_atom": 6, "magnetic_order": "none"}, "notes_on_the_results": {"notes": ["At Sn, a coarser mesh of k-points changes the quadrupole splitting by 0.02 mm/s.", "So its gradient, in 10²¹ V/m², isn't given as a value: Vzz = −0.47 along c and η = 0.", "By Löwdin's projections, Sn's valence shell holds 1.58 s and 2.46 p electrons, of which the p orbital along the axis of Vzz holds 0.86 electrons, and the two across it 0.80 each on average. These counts move charge from anions to cations, so they compare only between sites with like neighbours, and to about 0.03 electron. In our tests an imbalance of under 0.2 electron followed the gradient poorly. In a few test crystals an s electron was worth about +3.6 mm/s of shift, and a p electron −0.4."]}, "run_times": {"this_property": ["r²SCAN+rVV10 single point with electric field gradients, 2 runs (12 atoms): 19 s (288 k-points) and 23 s (576 k-points) on 16 vCPUs (AMD EPYC).", "r²SCAN+rVV10 single point (12 atoms, 288 k-points): 24 s on 16 vCPUs (AMD EPYC).", "Together these used 18 vCPU-minutes."]}}